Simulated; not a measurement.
{"formula": "K2LiTe2", "space_group": "C2/m", "property": "band gap", "method": {"name": "HSE06, without phonons or spin–orbit coupling, but for the values that name the coupling", "program": "dft", "known_error": "In our tests on 150 semiconductors to which it gave 1 to 4 eV, HSE06 missed the measured gap by 0.3 eV on average, and was up to about 1 eV too narrow in ionic ones."}, "notes": ["The change that spin–orbit coupling makes to the gap is from HSE06 made self-consistent with it.", "In our tests on 16 gaps under 4 eV, HSE06 with the coupling was 0.2 eV narrower than measured on average, and it can be 1 eV narrower in an ionic crystal.", "Coordinates of k are in the reciprocal axes of the conventional cell."], "structure": {"cell": {"a": 12.721, "b": 4.872, "c": 11.663, "beta": 108.37}, "sites": [["K", "4i", 0.0135, 0, 0.3441], ["K", "4i", 0.1738, 0, 0.0958], ["Li", "4i", 0.2602, 0, 0.5906], ["Te", "4i", 0.3267, 0, 0.3892], ["Te", "4i", 0.4668, 0, 0.106]], "relaxed_in": "r²SCAN+rVV10", "starting_structure": "a calculated one from the Alexandria database"}, "values": {"band_gap_eV": 2.01, "gap_type": "indirect", "valence_top_at": "zone-boundary point k = (1, 0, 0)", "conduction_bottom_at": "zone-boundary point k = (0, 0, 0.5)", "least_direct_gap_eV": 2.13, "least_direct_gap_at": "zone-boundary point k = (0, 0, 0.5)", "band_gap_with_spin_orbit_eV": 1.89, "least_direct_gap_with_spin_orbit_eV": 2.01}, "ground_state": {"method": "r²SCAN+rVV10", "program": "dft", "energy_above_hull_meV_per_atom": 63, "band_gap_eV": 1.5, "band_gap_with_spin_orbit_eV": 1.41, "magnetic_order": "none"}, "run_times": {"this_property": ["HSE06 single point with band energies, 2 runs (10 atoms): 14 s (15 k-points, bands at 2 k-points) and 29 s (30 k-points, bands at 6 k-points) on 16 vCPUs (Intel Xeon).", "HSE06+SOC single point with band energies (10 atoms, 15 k-points, bands at 2 k-points): 2.2 min on 16 vCPUs (Intel Xeon).", "Together these used 46 vCPU-minutes."]}}